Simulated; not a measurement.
{"formula": "RuAl2", "space_group": "Fddd", "property": "point defect", "of": {"defect": "interstitial H"}, "method": {"name": "r²SCAN supercell at one k-point, searched from several starting structures in PBEsol, corrected for its size, and set against HSE06's band edges", "program": "VASP 6.6.1, with our DFT code for the band edges and the permittivity, and pydefect 0.10.1 for the correction", "known_error": "Hydrogen's levels were 0.07 eV from measured ones on average in eight semiconductors; formation energies were 0.5 eV off for Schottky and Frenkel pairs, nearly all in halides, and a like calculation of neutral oxygen vacancies was 0.8 eV off."}, "notes": ["Charges from +1 to −1 were calculated, in a supercell of 72 atoms whose images lie 9.9 Å apart. There, at one mean-value k-point, away from Γ, VASP relaxed twelve defect structures with PBEsol, and then, with r²SCAN, the best at each charge that the defect held. A relaxation stops, often at its first step in the second functional, once it is predicted to gain under 4 meV more in the first or 8 meV in the second, and that gain is counted. One that runs out of steps may have up to 50 meV left. The size correction (after Kumagai and Oba) uses a static permittivity of 31 to 59 by axis.", "This method can miss carriers that trap themselves on low-spin Co in its oxides, so it may miss one on Ru here, and a shallow level may in truth be deep.", "H₂ is taken as no richer than at 1000 K and 1 bar, and all else is at 0 K.", "Only the nearest neighbours are listed, so longer bonds may be left out.", "The remaining notes are on the crystal's structure and ground state.", "In an intermetallic compound, boride, carbide or silicide of a transition metal, the gap in r²SCAN can be too wide as well as too narrow."], "caution": "Some of these results are doubtful; see the notes after them.", "values": {"host_band_gap_eV": 0.59, "stable_charges": [1, 0], "transition_levels": [{"charges": "+1/0", "above_valence_band_eV": 0.58, "below_conduction_band_eV": 0.01, "kind": "shallow donor"}], "formation_energy_with_fermi_level_at_valence_band_top_eV": {"+1": 1.47, "0": 2.04}, "formation_energy_with_fermi_level_in_mid_gap_eV": 1.76, "growth_for_these_energies": {"favours_the_defect": "most", "chemical_potentials_from_elements_at_0_K_eV": {"H": -0.71}, "in_equilibrium_with": ["H₂ gas at 1000 K and 1 bar"]}}, "structure": {"origin_choice": 2, "cell": {"a": 4.707, "b": 7.979, "c": 8.783}, "sites": [["Ru", "8a", 0.125, 0.125, 0.125], ["Al", "16f", 0.125, 0.454, 0.125]], "relaxed_in": "r²SCAN", "starting_structure": "a calculated one from the Materials Project"}, "ground_state": {"method": "r²SCAN", "program": "our DFT code", "energy_above_hull_meV_per_atom": 0, "magnetic_order": "none"}, "notes_on_the_results": {"notes": ["Aligned by the mean electrostatic potential, HSE06's valence-band top lies 0.25 eV below r²SCAN's, and its conduction-band bottom 0.16 eV above r²SCAN's, whose gap is 0.18 eV with the supercell's settings. Unless it is said below, a deep level stays put while those edges move, so its depth changes by that edge's shift.", "The level (+1/0) is shallow: no deeper state of its electron was found by a search that began in PBEsol, and a hydrogen-like model with a calculated band mass of 1.5 free-electron masses binds it by roughly 0.011 eV. No negative state was found to be stable in the gap (though the crossing (+1/−1) lies only 0.39 eV inside the conduction band).", "At a charge of +1, it has 2 Ru at 1.75 to 1.78 Å and 2 Al at 1.84 to 1.87 Å.", "At a charge of −1 it or the atoms near it can rearrange, but the best such structure that was found misses being stable by 0.79 eV where it comes nearest: it has 4 Al at 1.75 to 1.82 Å.", "These numbers aren't settled, and are only for information. With the Fermi level at the valence-band top, the formation energy came out at 3.42 eV at a charge of −1."]}, "run_times": {"this_property": ["Our DFT code, r²SCAN single point (6 atoms, 5×5×5 k-mesh): 5 s on 4 vCPUs (AMD EPYC).", "Our DFT code, HSE06 single point with band energies (6 atoms, 180 k-points, bands at 7 k-points): 73 s on 16 vCPUs (AMD EPYC).", "Our DFT code, r²SCAN single point with band energies (6 atoms, 256 k-points, bands at 4 k-points): 7 s on 4 vCPUs (AMD EPYC).", "Our DFT code, r²SCAN DFPT Γ-point phonons, permittivity and Born charges with their ground state (6 atoms, 256 k-points, further k-points of its own for the field's response): 17 s on 16 vCPUs (AMD EPYC).", "pydefect, finite-size charge corrections, 12 runs: 2 to 3 s each on 4 vCPUs (AMD EPYC), summing to 32 s.", "Its runs, timed or not, include those on the perfect crystal, and any on an element, but not those behind its hull of competing phases."]}}